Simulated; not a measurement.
{"formula": "Tl3CrBr6", "space_group": "P2_1/c", "property": "relaxed structure and formation energy", "method": {"name": "r²SCAN+U+rVV10 (U = 1 eV on Cr)", "program": "our DFT code", "known_error": "On oxides and halides with a U in our tests, it missed measured formation enthalpies by 0.03 eV per atom and volumes by 2% on average. Its competing phases and elements may have used any of our builds. Put on one zero, their energies agreed within 0.13 meV per atom in nine of ten, but about one magnetic run in fifty ended in another state."}, "notes": ["A learned potential took the relaxation's first steps, and DFT finished it. No distortion of lower symmetry was looked for, except any that an order of spins or orbitals brings, so the crystal may be unstable against one.", "The values with spin–orbit coupling rest on a further run, with no atom moved and the spins started along c. All the others leave it out. In our tests on six compounds, our DFT code and VASP differed by 0.01 eV per atom on average in the coupling's effect on the formation energy.", "The hull is built from a list of measured and predicted phases of these elements, in the same method. Most of those were relaxed by a learned potential and then loosely by DFT, which in a few left the potential's cell as it was.", "The energies of the metals with a U, and of O₂, F₂ and Cl₂, each have a shift that is fitted to measured formation enthalpies.", "A label such as Tl1 counts that element's sites, in the structure's order.", "The formation energy is relative to hcp Tl, Cr's fitted energy and solid Br₂.", "In our tests on five chlorides and bromides, the gap in r²SCAN with a U was up to 1.5 eV too narrow.", "r²SCAN+U+rVV10 can choose the wrong magnetic order, or give one to a crystal that really has none."], "caution": "Some of these results are doubtful; see the notes after them.", "structure": {"cell": {"a": 7.075, "b": 8.322, "c": 12.34, "beta": 120.2}, "sites": [["Tl", "2a", 0, 0, 0], ["Tl", "4e", 0.1981, 0.0908, 0.7515], ["Cr", "2d", 0.5, 0, 0.5], ["Br", "4e", 0.1615, 0.1495, 0.4633], ["Br", "4e", 0.295, 0.7353, 0.4364], ["Br", "4e", 0.4025, 0.0503, 0.2763]], "relaxed_in": "r²SCAN+U+rVV10 (U = 1 eV on Cr)", "before_relaxation": {"source": "a calculated one from the Alexandria database", "space_group": "P2_1/c", "cell": {"a": 7.477, "b": 8.283, "c": 13.059, "beta": 122.73}, "sites": [["Tl", "2a", 0, 0, 0], ["Tl", "4e", 0.211, 0.0771, 0.7434], ["Cr", "2d", 0.5, 0, 0.5], ["Br", "4e", 0.1798, 0.1603, 0.4609], ["Br", "4e", 0.2812, 0.7408, 0.4354], ["Br", "4e", 0.3947, 0.047, 0.2826]]}}, "values": {"formation_energy_eV_per_atom": -0.952, "energy_above_hull_meV_per_atom": 27, "band_gap_eV": 1.55, "gap_is_direct": false, "least_direct_gap_eV": 1.62, "density_g_per_cm3": 6.05, "volume_Å3_per_atom": 31.4, "magnetic_order": "ferromagnetic", "kind_of_order_is_decided_in_this_method": false, "net_moment_μB_per_formula_unit": 3.0, "formation_energy_with_spin_orbit_eV_per_atom": -0.899, "band_gap_with_spin_orbit_eV": 1.47, "dimensions_of_bonding": 3, "is_polar": false, "nearest_neighbours_Å": {"Cr–Br": 2.52, "Tl–Br": 3.18}, "neighbours": {"Tl1": "6 Br (2 at 3.18, 2 at 3.23 and 2 at 3.25 Å) [TlBr₆ octahedron, angles 79 to 101°]", "Tl2": "7 Br at 3.23 to 3.50 Å [1 more Br at 3.90 Å]", "Cr": "6 Br (2 at 2.52, 2 at 2.53 and 2 at 2.54 Å) [CrBr₆ octahedron]", "Br1": "1 Cr at 2.53 Å and 4 Tl at 3.25 to 3.50 Å", "Br2": "1 Cr at 2.54 Å and 3 Tl (1 at 3.23 and 2 at 3.39 Å)", "Br3": "1 Cr at 2.52 Å and 3 Tl (1 at 3.18, 1 at 3.23 and 1 at 3.27 Å)"}, "lowest_mixture_of_other_formulas": [{"formula": "Tl3Cr2Br9", "space_group": "P6_3/m", "share_of_atoms": 0.7, "formation_energy_eV_per_atom": -0.99, "structure_is_by_analogy": true}, {"formula": "TlBr", "space_group": "Pm-3m", "share_of_atoms": 0.3, "formation_energy_eV_per_atom": -0.954, "structure_is_from": "the Materials Project"}], "energy_above_that_mixture_meV_per_atom": 27}, "notes_on_the_results": {"notes": ["Through its 6 Br, Tl1 shares faces with 2 Tl, edges with 2 Tl, and corners with 4 Tl (Tl–Br–Tl 101 to 118°) and 6 Cr. Through its 7 Br, Tl2 shares a face with 1 Tl, edges with 4 Tl and 3 Cr, and corners with 6 Tl and 1 Cr. Through its 6 Br, Cr shares edges with 6 Tl, and corners with 8 Tl.", "Another structure of this formula, one built by analogy with a form of Rb₃CrBr₆, in space group R-3c, lies 7 meV per atom below the crystal. That structure has a formation energy of −0.959 eV per atom and 31.7 Å³ per atom, and is listed with 20 atoms in its primitive cell. On its own mesh of k-points, that structure's gap is 1.5 eV in r²SCAN+U+rVV10 (a full calculation may find another magnetic order, and a gap that differs by about 1 eV).", "The magnetic order is undecided, since the lowest states are too close to rank with confidence. The spins lie 7.1 Å or more apart and hardly couple, so they would be paramagnetic at all but the lowest temperatures.", "The gap depends on the order: in r²SCAN+U+rVV10 and on the same k-points, another state, with opposed spins and no net moment, has a gap that is 0.16 eV wider.", "Occupations of the d shells' natural orbitals, out of 1 for each spin, with U = 1 eV on Cr: Cr, majority 0.99 × 3, 0.43, 0.42 and minority 0.25 × 2, 0.07 × 3.", "The band gap is indirect, from the zone-boundary point k = (0, 0.5, 0.5) to the zone-boundary point k = (0.5, 0, 0). Both edges of the gap belong to the majority spin. The least direct gap within one spin lies at the zone-boundary point k = (0.5, 0, 0). Here k is in the reciprocal axes of the conventional cell."]}, "run_times": {"relaxation_and_ground_state": ["The learned potential PET-OMat, first guess at the structure, which DFT may not use (20 atoms): 9 s on 4 vCPUs (AMD EPYC).", "Our DFT code, r²SCAN+U+rVV10 single point, 9 runs (spin-polarised): from 5 s (20 atoms, 12 k-points, light settings) to 20 s (40 atoms, 8 k-points, light settings) on 16 vCPUs, summing to 1.7 min.", "Our DFT code, r²SCAN+U+rVV10 single point, 2 runs (20 atoms, 12 k-points, light settings): 23 s and 23 s (spin-polarised) on 4 vCPUs (Intel Xeon).", "Our DFT code, r²SCAN+U+rVV10 relaxation, 5 runs (spin-polarised): from 11 s (20 atoms, 24 k-points, 2 steps) to 36 s (40 atoms, 36 k-points, 2 steps) on 16 vCPUs (AMD EPYC), summing to 1.8 min.", "Our DFT code, r²SCAN+U+rVV10 single point with band energies, 3 runs (20 atoms, spin-polarised): from 11 s (12 k-points, bands at 13 k-points) to 1.8 min (72 k-points, bands at 69 k-points) on 16 vCPUs, summing to 2.5 min.", "Our DFT code, r²SCAN+U+rVV10+SOC single point with band energies (20 atoms, 12 k-points, bands at 13 k-points): 25 s on 16 vCPUs (AMD EPYC).", "Together these used 1.8 vCPU-hours."]}}